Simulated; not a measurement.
{"formula": "ScFe4Ru", "space_group": "F-43m", "property": "magnetocrystalline anisotropy and orbital moments", "method": {"name": "r²SCAN with spin–orbit coupling, by second variation with a local stand-in for r²SCAN's exchange–correlation kernel in the spins' response", "program": "dft", "known_error": "We haven't tested its orbital moments against measurements."}, "notes": ["Orbital moments are means over a site's atoms, within atomic spheres, in second variation, and positive where parallel to the atom's spin.", "The finest k-mesh has 512 points, with 57 empty bands and a smearing of 0.1 eV.", "The remaining notes are on the crystal's structure and ground state.", "r²SCAN puts the magnetic metals Cr, Fe and Co too low in energy beside many of their compounds, so one that has been made can seem unstable, most of all where that element is among its competing phases.", "r²SCAN can give a metal moments that are too large, or that the real one lacks, and can choose the wrong order."], "caution": "The crystal's structure or ground state is in some doubt; see the notes after the results.", "values": {"anisotropy_constant_MJ_per_m3": null, "spin_magnetisation_T": 1.6, "orbital_moments_μB": {"spins along a": {"Fe": 0.036, "Ru": 0.026}}}, "structure": {"cell": {"a": 6.89}, "sites": [["Sc", "4a", 0, 0, 0], ["Fe", "16e", 0.6251, 0.6251, 0.6251], ["Ru", "4c", 0.25, 0.25, 0.25]], "relaxed_in": "r²SCAN", "starting_structure": "a calculated one from the Alexandria database"}, "ground_state": {"method": "r²SCAN", "program": "dft", "energy_above_hull_meV_per_atom": 88, "magnetic_order": "ferromagnetic"}, "notes_on_the_results": {"notes": ["Spin–orbit coupling is added to the collinear state by second variation. In r²SCAN the spin moments within atomic spheres are Sc −0.41, Fe 2.78, Ru 1.34 μB.", "The crystal and its order are cubic, so to second order in the coupling no direction is favoured. The fourth-order constant that is left isn't calculated. In a metal it is usually some hundredths of a MJ/m³, but can be much more where an atom has a large orbital moment.", "The remaining notes are on the crystal's structure and ground state.", "The ground state leaves out spin–orbit coupling, which is strong on Ru, and can change or remove the moments, and with them the order and any gap."]}, "run_times": {"this_property": ["r²SCAN single point with force-theorem magnetic anisotropy (6 atoms, 8×8×8 k-mesh, spin-polarised): 76 s on 4 vCPUs (Intel Xeon)."]}}